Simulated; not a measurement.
{"property": "capture of carriers at a defect's level", "host": "Hf₀.₅Zr₀.₅O₂ in hafnia's polar orthorhombic form, with Hf and Zr in alternate (001) planes", "formula": "HfZrO4", "space_group": "Pc", "defect": "Mg on a site of Hf next to W on a site of Hf", "symbol": "Mg_Hf–W_Hf", "level": "(0/-1)", "series": ["Capture at the levels of Mg_Hf–W_Hf in Hf₀.₅Zr₀.₅O₂ in hafnia's polar orthorhombic form, with Hf and Zr in alternate (001) planes", "Capture at the (0/-1) level of Mg_Hf in Hf₀.₅Zr₀.₅O₂ in hafnia's polar orthorhombic form, with Hf and Zr in alternate (001) planes, alone and with a neighbouring defect", "Capture at the (0/-1) level of W_Hf in Hf₀.₅Zr₀.₅O₂ in hafnia's polar orthorhombic form, with Hf and Zr in alternate (001) planes, alone and with a neighbouring defect"], "method": "Every value is calculated by DFT, and not measured, in our plane-wave PAW DFT code. Each is under its method's name: the screened hybrid HSE06; DD-r²SCAN, which is r²SCAN with a share of 1/ε∞ = 0.205 of unscreened exact exchange; the middle-range hybrid HISS; or plain r²SCAN, whose gap is too narrow. The cell has 144 sites, on r²SCAN's lattice, with one mean-value k-point and smooth cutoffs centred on 510 eV (HSE06 and HISS) and 540 eV (DD-r²SCAN and r²SCAN). Each charge's start came from a search of many sites, shapes and spins in r²SCAN and HSE06, on an earlier build. HSE06 relaxed those starts. To find two states that a downhill path joins, one charge's structure is then given the other charge and relaxed. Each method relaxed both states at those spins, and followed each along the line through the minima, with closed shells kept unpolarised. Lower electronic states were searched for at both minima's structures, and not at the other points. The points take a looser SCF tolerance than the default, which moved a test's energy by under 0.2 meV. Where the carrier leaves its orbital on the defect, the difference of the two curves is extended as a straight line. Levels have Kumagai and Oba's correction (Phys. Rev. B 89, 195205), and count from that method's own band edges. The ions beyond the cell are added, as a second vibration that a point charge displaces, to the relaxation energies, Huang–Rhys factors, light, barriers and cross-sections. Cross-sections follow Alkauskas, Yan and Van de Walle (Phys. Rev. B 90, 075202), on each method's anharmonic curves. All take HSE06's electron–phonon coupling with the bands within 26 meV of the edge, uncorrected for the cell's charge, and a point charge's Sommerfeld factor at HSE06's harmonic mean mass. That analysis is by our own code. There is no spin–orbit coupling, dispersion term, vibrational entropy or narrowing of the gap by vibrations.", "lab_check": {"result": "This kind missed most of the marks that were set before it was compared with measurements. Only its levels passed. The figures are HSE06's, mostly for Si, Ge and GaN, and no gate oxide or silicon nitride was checked.", "levels": "Passed in HSE06 and DD-r²SCAN, and missed in the other two. 55 of 57 were found, and missed by 0.13 eV on average (10% of the gap), and by up to 0.67. DD-r²SCAN's missed by 0.13, HISS's by 0.18 and r²SCAN's by 0.28. Differences within a host missed by 0.14 eV, which is 90% of their mean size, though those over 0.2 eV had the right sign in 93% of pairs. The only three in oxides (Ga₂O₃ and ZnO) were all about 0.4 eV too shallow (34 to 71% of their depth). HSE06's gaps of GaN and AlN are 8% too narrow, and the other hybrids' 5 to 16% too wide. Oxides' gaps may be further off.", "relaxation_energies": "Missed. 20 were too large by 0.17 eV on average (53% of the measured mean), as an offset and not a factor, and the other hybrids' were larger still. In GaN about 0.07 eV of that comes from how the measured ones are defined. Changes within a host were good to 28%, and those over 0.1 eV had the right sign in 96% of pairs. Ten phonon energies were 37% too low, largely as they leave out the ions beyond the cell.", "light": "Missed. All 16 energies were too low, by 0.45 eV on average (17%; DD-r²SCAN's missed by 12% and HISS's by 11%) and by up to 1.3 in ZnO, though changes over 0.2 eV within a host all had the right sign. Ten widths in GaN were within 11% on average, but their order was unreliable.", "cross_sections": "Missed badly. 30 of 44 got a value. The 16 that release under three times their relaxation energy were off by a median factor of 10, and by up to 10⁵. The other 14 were off by a median factor of about 6,000, and by up to 10¹⁰ or more, nearly all too low, as were all 7 at attractive centres.", "barriers": "Missed. The cross-sections' own had a value for only 11, which missed by 0.02 eV on average, or as much as their size. Of the 16 classical barriers on the curves, 8 were under 0.1 eV, and the rest were 0.12 to 2.3 eV. So a high barrier or a small cross-section here doesn't show that the real capture is slow."}, "known_error": "A random sample, of 69 levels of 25 defects, was repeated in HSE06 in a cell about twice as large, at one k-point. In gaps over 2 eV the levels moved by 0.3% of the gap on average, the relaxation energies by 1.5% of their mean and the barriers by 5% of theirs. In narrower gaps those were 1.3%, 7% and 27%, the last mostly in a few cases. Cross-sections typically moved under twofold, but at worst by over 10⁵ (in Ge). By the later, fuller set of those repeats, about one in nine distances between the minima, and one in seven Huang–Rhys factors, moved by 10% or more. Searching 26 crossings in all coordinates changed their barriers by about 20% of their mean, and lowered 5 by over 0.1 eV. In a small cell, VASP's HSE06 repeated 172 sums of the two relaxation energies to 0.3% of their mean in the wider gaps, and to 0.5% in the narrower. In one more it ended in another electronic state, and was 55% higher. A barrier that rests on an extended curve is rough. Searching 61 defects again, with three times the random moves, found a lower state at 7 of their 183 stable charges (4%).", "definitions": "Q is the mass-weighted distance along the straight line from the higher charge's minimum (x = 0) to the lower's (x = 1). A charge's relaxation energy is its energy at the other's structure above its own minimum. Its phonon energy is from the cell's curvature along Q about that minimum, and its Huang–Rhys factor counts the phonons in its relaxation. A barrier on the curves is the least classical energy at which the two states meet, with the carrier at its band's edge. Tunnelling or a crossing off the line can make a real activation energy far lower, and a repulsive centre's field adds to it. Marcus's is (released − λ)²/4λ, for the mean relaxation energy λ, where the two are within twofold. A capture is inverted if it releases more than the final charge's relaxation energy. Light's energies are vertical ones, between the level and that band's edge. They're given where they lie in the gap and both charges keep the carrier on the defect, and don't show that it glows. A width is at half height, for a Gaussian. It takes one vibration along the line for all those in the cell, and so is narrower than they would give wherever soft and stiff ones both take part. A cross-section is for direct capture by many phonons alone, into one final structure, and is the coefficient over √(3kT/m), with the density-of-states mass. It leaves out capture through excited or hydrogen-like states, other vibrations, Auger capture and light, so a real one can be far larger. The carrier is taken to be in its band, though many oxides trap holes by themselves. A host's atom between the sites, with an empty site beside it, has sometimes just swung aside by about 1 Å, with its bonds whole. A small v is a vacancy.", "notes_with_values_in_HSE06_unless_they_name_another_method": ["In this host HSE06 traps a hole with no defect, about 0.35 eV from its band's edge. So a defect binds one only by as much as its level is deeper than that.", "Some of these results are doubtful; see the notes after them."], "band_gap_eV": {"HSE06": 5.62, "DD-r²SCAN": 6.33, "HISS": 6.49, "r²SCAN": 4.47}, "level_above_valence_band_eV": {"HSE06": 3.49, "DD-r²SCAN": 3.77, "HISS": 3.86, "r²SCAN": 2.86}, "distance_between_the_minima_u½Å": {"HSE06": 1.85, "DD-r²SCAN": 1.85, "HISS": 1.87, "r²SCAN": 1.71}, "longest_move_of_an_atom_Å": {"HSE06": 0.15, "DD-r²SCAN": 0.15, "HISS": 0.15, "r²SCAN": 0.14}, "part_of_each_relaxation_energy_from_ions_beyond_the_cell_eV": 0.29, "states": [{"charge": 0, "net_spin_μB": 0, "structure_in_HSE06": "One Mg lies on a 7-fold site of Hf, with 7 O at 2.05 to 2.49 Å. One W lies on a 7-fold site of Hf, with 7 O at 1.77 to 2.22 Å. Those two atoms are 3.85 Å apart.", "relaxation_energy_eV": {"HSE06": 0.98, "DD-r²SCAN": 1.01, "HISS": 1.07, "r²SCAN": 0.89}, "phonon_energy_meV": {"HSE06": 42, "DD-r²SCAN": 43, "HISS": 44, "r²SCAN": 42}, "Huang_Rhys_factor": {"HSE06": 20.0, "DD-r²SCAN": 20.0, "HISS": 21.0, "r²SCAN": 18.0}}, {"charge": -1, "net_spin_μB": 1, "structure_in_HSE06": "One Mg lies on a 7-fold site of Hf, with 7 O at 2.05 to 2.48 Å. One W lies on a 7-fold site of Hf, with 7 O at 1.86 to 2.26 Å. Those two atoms are 3.77 Å apart.", "relaxation_energy_eV": {"HSE06": 0.98, "DD-r²SCAN": 1.01, "HISS": 1.08, "r²SCAN": 0.87}, "phonon_energy_meV": {"HSE06": 41, "DD-r²SCAN": 42, "HISS": 43, "r²SCAN": 42}, "Huang_Rhys_factor": {"HSE06": 20.0, "DD-r²SCAN": 21.0, "HISS": 22.0, "r²SCAN": 17.0}}], "electron_capture": {"reaction": "Mg_Hf–W_Hf(0) + e⁻ → Mg_Hf–W_Hf(-1)", "centre": "neutral", "energy_released_eV": {"HSE06": 2.12, "DD-r²SCAN": 2.56, "HISS": 2.63, "r²SCAN": 1.6}, "barrier_rests_on_an_extended_curve_in": "HSE06, DD-r²SCAN and HISS", "Marcus's_barrier_eV": {"HSE06": 0.34, "DD-r²SCAN": 0.6, "HISS": 0.57, "r²SCAN": 0.15}, "emitted_light_eV": {"HSE06": 1.15, "DD-r²SCAN": 1.55, "HISS": 1.56, "r²SCAN": 0.73}, "its_width_at_0_K_eV": {"HSE06": 0.53, "DD-r²SCAN": 0.54, "HISS": 0.56, "r²SCAN": 0.5}, "absorbed_light_that_frees_the_carrier_eV": {"HSE06": 3.1, "DD-r²SCAN": 3.57, "HISS": 3.7, "r²SCAN": 2.49}, "direct_multiphonon_cross_section_at_300_K_cm²": {"HSE06": 6.4e-19, "DD-r²SCAN": 2.8e-21, "HISS": 7e-21, "r²SCAN": 3.4e-17}, "its_range_among_the_hybrids_in_decades": 2.4, "in_HSE06": {"coupling_eV_per_u½Å": 0.013, "coupling_taken_at": "Mg_Hf–W_Hf(-1)", "Sommerfeld_factor_at_300_K": 1.0, "coefficient_at_300_K_cm³_per_s": 5.5e-12, "cross_section_cm²": {"150 K": 2.9e-19, "450 K": 1.8e-18}, "its_activation_energy_near_300_K_eV": 0.06}}, "hole_capture": {"reaction": "Mg_Hf–W_Hf(-1) + h⁺ → Mg_Hf–W_Hf(0)", "centre": "attractive", "energy_released_eV": {"HSE06": 3.49, "DD-r²SCAN": 3.77, "HISS": 3.86, "r²SCAN": 2.86}, "Marcus's_barrier_eV": {"HSE06": 1.62, "DD-r²SCAN": 1.88, "HISS": 1.82, "r²SCAN": 1.12}, "emitted_light_eV": {"HSE06": 2.51, "DD-r²SCAN": 2.76, "HISS": 2.79, "r²SCAN": 1.98}, "its_width_at_0_K_eV": {"HSE06": 0.53, "DD-r²SCAN": 0.54, "HISS": 0.56, "r²SCAN": 0.52}, "absorbed_light_that_frees_the_carrier_eV": {"HSE06": 4.47, "DD-r²SCAN": 4.78, "HISS": 4.94, "r²SCAN": 3.73}, "doubts_on_the_cross_section": "In HSE06 the capture releases over three times its relaxation energy, where one vibration gives far too little, and other routes usually take over. The coupling along the line is very weak, as it is where symmetry forbids it, so other vibrations, or a band just past the edge, may carry the capture. An attractive centre often captures much faster through its hydrogen-like states.", "direct_multiphonon_cross_section_at_300_K_cm²": {"HSE06": "under 1e-24", "DD-r²SCAN": "under 1e-24", "HISS": "under 1e-24", "r²SCAN": "under 1e-24"}, "in_HSE06": {"coupling_eV_per_u½Å": 0.0014, "coupling_taken_at": "Mg_Hf–W_Hf(0)", "Sommerfeld_factor_at_300_K": 9.0}}, "agreement_between_methods": {"the_level_lies": {"in the gap's upper half": "HSE06, DD-r²SCAN, HISS and r²SCAN"}, "the_lower_barrier_on_the_curves_is": {"the electron's": "HSE06, DD-r²SCAN, HISS and r²SCAN"}, "the_electron's_capture_is": {"inverted": "HSE06, DD-r²SCAN, HISS and r²SCAN"}, "the_hole's_capture_is": {"inverted": "HSE06, DD-r²SCAN, HISS and r²SCAN"}, "range_of_λ_among_the_hybrids_as_percent_of_its_mean": 9}, "atoms_in_HSE06": {"orbital_that_takes_the_carrier": "By Löwdin's projections at x = 0.5 and one k-point, which can make like atoms differ, it has 66% on W1 (mostly d) and 10% on O1 (mostly p), and 1% on the half of the atoms that is furthest from the defect.", "bonds_and_near_distances_that_change_most_Å_from_0_to_-1": ["Zr2–O1 2.345 → 2.170", "O3–Zr1 2.471 → 2.334", "O1–Zr3 3.140 → 3.003", "O3–W1 1.951 → 2.057", "O1–Mg1 2.487 → 2.391", "O1–W1 1.767 → 1.862"], "columns": "atom | place at x = 0, in Å from the defect's middle | move to x = 1, in Å | moments at x = 0 and 1, in μB | Bader charges likewise", "nearest_atoms": ["Mg1 | -1.37 -1.35 0.06 | 0.06 0.04 0.00 | 0.00 0.00 | 1.77 1.77", "W1 | 1.37 1.35 -0.06 | 0.01 -0.03 0.00 | 0.00 0.75 | 3.21 2.87", "O1 | 0.59 -0.07 -0.77 | -0.07 -0.04 -0.12 | 0.00 0.06 | -1.12 -1.25", "O2 | 2.26 2.59 -1.25 | 0.06 0.01 -0.03 | 0.00 0.02 | -1.28 -1.32", "O3 | 0.13 2.29 1.12 | -0.09 -0.01 0.06 | 0.00 0.03 | -1.30 -1.34", "O4 | 1.83 0.39 1.58 | 0.00 0.01 0.04 | 0.00 0.01 | -1.28 -1.30", "O5 | 3.08 0.42 -0.67 | -0.01 -0.04 -0.04 | 0.00 0.02 | -1.31 -1.32", "O6 | -2.19 0.30 -0.82 | -0.02 0.00 0.01 | 0.00 0.00 | -1.41 -1.41", "O7 | -2.72 -2.37 1.22 | 0.02 0.01 -0.01 | 0.00 0.00 | -1.41 -1.41", "O8 | -0.74 -0.36 1.83 | 0.00 0.00 0.02 | 0.00 0.00 | -1.37 -1.38", "O9 | 2.64 2.68 1.18 | -0.03 0.03 0.02 | 0.00 0.01 | -1.36 -1.37", "O10 | -0.19 -2.63 -1.33 | -0.01 -0.03 0.01 | 0.00 0.00 | -1.42 -1.42", "O11 | -0.22 2.32 -1.28 | 0.00 0.02 0.00 | 0.00 0.01 | -1.34 -1.35", "O12 | -0.03 -2.75 1.25 | 0.01 0.01 0.00 | 0.00 0.00 | -1.39 -1.39", "Zr1 | -1.62 1.26 2.52 | 0.02 0.03 -0.02 | 0.00 0.01 | 2.73 2.72", "Zr2 | 1.02 -1.40 -2.64 | -0.02 0.05 0.05 | 0.00 0.01 | 2.74 2.74", "Zr3 | -1.63 1.27 -2.54 | 0.02 -0.01 0.02 | 0.00 0.01 | 2.73 2.73"]}, "curves_in_HSE06": {"columns": "x | Q in u½Å | the cell's energy in eV above its own minimum, of Mg_Hf–W_Hf(0) | of Mg_Hf–W_Hf(-1). Brackets mark a point that the curve leaves out, as one charge's electrons are changing their state there or before it, and a dash one that wasn't obtained.", "points": ["-1.80 | -3.34 | 2.614 | –", "-1.34 | -2.49 | 1.412 | –", "-0.89 | -1.66 | 0.610 | (2.408)", "-0.44 | -0.82 | 0.146 | 1.418", "0.00 | 0.00 | 0.000 | 0.692", "0.25 | 0.46 | 0.044 | 0.391", "0.50 | 0.93 | 0.176 | 0.174", "0.75 | 1.39 | 0.393 | 0.044", "1.45 | 2.68 | 1.435 | 0.142", "1.92 | 3.56 | 2.504 | 0.605", "2.39 | 4.43 | 3.875 | 1.409", "2.87 | 5.33 | 5.611 | 2.615"]}, "host_crystal": {"primitive_cell_Å": ["0.0000 5.0511 0.0000", "-0.0077 0.0000 5.0781", "5.2654 0.0000 -0.0080"], "supercell_matrix": [[-2, 1, -1], [1, -2, -1], [-1, -2, 1]], "nearest_image_Å": 12.5, "means_over_directions_in_r²SCAN": {"optical_permittivity": 4.88, "static_permittivity": 23.6, "mean_longitudinal_optical_phonon_meV": 83}, "masses_of_one_band_and_valley_in_HSE06": {"electron": {"density_of_states": 1.8, "harmonic_mean": 1.8}, "hole": {"density_of_states": 2.5, "harmonic_mean": 1.7}}}, "notes_on_the_results": {"notes_with_values_in_HSE06_unless_they_name_another_method": ["This Mg_Hf–W_Hf(-1) lies 0.04 eV above the lowest that was found at that charge. The level between the two charges' lowest states is at 3.46 eV from the valence band's edge."]}, "run_times": ["HSE06 relaxation and search for lower electronic states in our DFT code, 3 runs (144 atoms): 28 to 47 s each on one H100.", "HSE06 in our DFT code: both charges' relaxations, the points of both curves, and the searches for lower electronic states (144 atoms): 227 s on one H100.", "HSE06 relaxation of the perfect supercell, and band edges in the primitive cell, in our DFT code (144 atoms): 24 s on one H200.", "HSE06 electron–phonon couplings with the band edges in our DFT code (144 atoms): 153 s on one H100.", "DD-r²SCAN in our DFT code: both charges' relaxations, the points of both curves, and the searches for lower electronic states (144 atoms): 388 s on one H100.", "DD-r²SCAN relaxation of the perfect supercell, and band edges in the primitive cell, in our DFT code (144 atoms): 24 s on one H200.", "HISS in our DFT code: both charges' relaxations, the points of both curves, and the searches for lower electronic states (144 atoms): 369 s on one H100.", "HISS relaxation of the perfect supercell, and band edges in the primitive cell, in our DFT code (144 atoms): 34 s on one H200.", "r²SCAN in our DFT code: both charges' relaxations, the points of both curves, and the searches for lower electronic states (144 atoms): 1,128 s on 32 vCPUs (AMD EPYC 9755).", "r²SCAN relaxation of the perfect supercell, and band edges in the primitive cell, in our DFT code (144 atoms): 17 s on 32 vCPUs (AMD EPYC)."]}